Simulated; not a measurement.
{"material": "amorphous Lu₀.₇Y₀.₃O₁.₅ on GaN", "family": "amorphous insulators on GaN and silicon carbide", "design": {"channel": "GaN", "host": "Lu", "guest": "Y", "share": 0.3, "nitrogen": 0}, "what": "band alignment of amorphous Lu₀.₇Y₀.₃O₁.₅ on GaN(0001)", "method": "The line-up is the mean of 10 stacks in r²SCAN, and the insulator's edges are the median of 6 vibrating cells in dielectric-dependent PBE0. All were quenched with the learned potential PET-MAD. The channel's edges are HSE06's, with spin–orbit coupling. The code is our DFT code, but for the channel's lattice and spin–orbit shift and the permittivity, which are VASP's. The interfaces are abrupt, with no interlayer. A stack has a gap if r²SCAN gives it over 0.3 eV at its one k-point. The others are averaged in, and the barriers are unsound if they are the majority. The optical permittivity is from r²SCAN in VASP.", "check_against_measurements": {"summary": "Barriers for holes were compared with 18 photoemission values from three groups, mostly of simple oxides on GaN. A change of insulator within one group's values was 0.63 eV off, against 1.03 eV for predicting no change, but among the metal oxides alone it was hardly better than predicting no change. Barriers for electrons failed the same check (1.6 eV off, no better than no change), and oxynitrides, the interface's own dipole and the other properties are unchecked.", "properties": {"barrier for holes": {"bar": "missed, with an error in a change of 0.63 eV, where 0.5 was allowed and predicting no change gives 1.03", "least_change_taken_as_resolved": "0.65 eV"}}, "failed": {"barrier for electrons": "an error in a change of 1.63 eV, against a bar of 0.50 and 1.60 for predicting no change"}}, "known_limit": "Against 12 measured cases on GaN and SiC, ten of this method's conduction edges were within about 0.8 eV, as often high as low. MgO's was about 3 eV too low, and that of an oxide of Al and Ti 1.5 eV too high. So a change in the barrier for electrons between insulators was no better than predicting none.", "caveats": ["By our own rule, a cell is partly crystallised if its cations' strongest Bragg peak is over half a perfect crystal's. Glassy ones have 0.15 to 0.4 of it, and some lie between.", "The hybrid's gaps of these glasses can miss those of real films by about 2 eV either way. Silica's is 9.9 eV against a measured 8.9 (Afanas'ev and Stesmans, 2000), and MgO's barriers on GaN are 2.3 eV for holes and 0.1 for electrons, against a measured 1.2 and 2.8 (Supardan and colleagues, 2019)."], "percent_of_stacks_with_a_gap": 100.0, "channel_gap_ev": 3.154, "values": {"electron_barrier_ev": 1.304, "hole_barrier_ev": 1.295, "insulator_gap_ev": 5.753, "density_g_cm3": 8.02, "optical_permittivity": 3.738}, "standard_errors_of_sampling": {"electron_barrier_ev": 0.125, "hole_barrier_ev": 0.114, "insulator_gap_ev": 0.088, "density_g_cm3": 0.018, "optical_permittivity": 0.01}, "partly_crystallised_but_counted_with_the_rest": {"stacks": "1 of 10", "cells_of_the_glass": "3 of 6"}, "definitions": "The barrier for holes is the channel's valence edge less the insulator's, and that for electrons is the insulator's conduction edge less the channel's. By our own rule, the glass's valence edge passes over one filled level for every 20 anions, which in oxides usually puts it 0.2 to 0.7 eV under the highest, and with nitrogen can put it further. Its conduction edge passes over up to as many empty levels that are spread over fewer than ten atoms.", "run_times": ["r²SCAN and HSE06 on the channel's crystal in our DFT code (4 atoms): 11 s on 16 vCPUs (Intel Xeon).", "melt, quench and vibrations of the glass with PET-MAD, 6 runs (100 atoms): 1,653 to 2,223 s each on 4 vCPUs (AMD EPYC).", "r²SCAN relaxation of the glass in our DFT code, 6 runs (100 atoms): 306 to 898 s each on 16 vCPUs (AMD EPYC, Intel Xeon).", "levels of the glass in our DFT code, once with HSE06 and twice with dielectric-dependent PBE0, 6 runs (100 atoms): 467 to 978 s each on 16 vCPUs (AMD EPYC, Intel Xeon).", "melt and quench of the insulator on the channel with PET-MAD, 10 runs (277 atoms): 701 to 1,663 s each on 16 vCPUs (AMD EPYC, Intel Xeon).", "r²SCAN relaxation of the stack in our DFT code, 10 runs (367 atoms): 334 to 920 s each on 16 vCPUs (AMD EPYC, Intel Xeon)."]}